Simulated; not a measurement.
{"formula": "Sc2Co2Zn", "space_group": "C2/c", "property": "relaxed structure and formation energy", "method": {"name": "r²SCAN", "program": "dft", "known_error": "On magnetic metals in our tests, it missed measured formation enthalpies by 0.08 eV per atom and volumes by 2% on average. Its competing phases and elements may have used any of our builds. Put on one zero, their energies agreed within 0.13 meV per atom in nine of ten, but about one magnetic run in fifty ended in another state."}, "notes": ["A learned potential took the relaxation's first steps, and DFT finished it. No distortion of lower symmetry was looked for, except any that an order of spins or orbitals brings, so the crystal may be unstable against one.", "The hull is built from a list of measured and predicted phases of these elements, in the same method. Most of those were relaxed by a learned potential and then loosely by DFT, which in a few left the potential's cell as it was.", "In our tests the cohesive energies of 22 transition metals missed by 0.4 eV per atom on average, and a compound carries its elements' errors in proportion.", "The states at the Fermi level are averaged over about 0.1 eV.", "The formation energy is relative to hcp Sc (ferromagnetic in r²SCAN, unlike the real metal; the moments lower that metal by about 40 meV per Sc atom), ferromagnetic fcc Co (lower in r²SCAN than its usual form) and hcp Zn.", "r²SCAN puts the magnetic metals Cr, Fe and Co too low in energy beside many of their compounds, so one that has been made can seem unstable, most of all where that element is among its competing phases. In our tests, the formation energies of CoSb, Co₂P, Zr₂Co, HfCo₂, FeGe, FeSi and Cr₃Si lay about 0.1 to 0.2 eV per atom above measured ones, but those of Pt's alloys with Cr or Fe (CrPt₃, FePt, FePt₃ and Fe₃Pt) lay about as far below.", "r²SCAN can give a metal moments that are too large, or that the real one lacks, and can choose the wrong order."], "structure": {"cell": {"a": 9.002, "b": 4.954, "c": 7.347, "beta": 106.79}, "sites": [["Sc", "8f", 0.147, 0.1555, 0.1462], ["Co", "8f", 0.1424, 0.3501, 0.5088], ["Zn", "4e", 0, 0.6568, 0.25]], "relaxed_in": "r²SCAN", "before_relaxation": {"source": "a calculated one from the Alexandria database", "space_group": "C2/c", "cell": {"a": 9.097, "b": 4.937, "c": 7.354, "beta": 106.75}, "sites": [["Sc", "8f", 0.1458, 0.1583, 0.1455], ["Co", "8f", 0.1421, 0.3476, 0.5097], ["Zn", "4e", 0, 0.6573, 0.25]]}}, "values": {"formation_energy_eV_per_atom": -0.228, "energy_above_hull_meV_per_atom": 108, "cohesive_energy_eV_per_atom": 4.02, "band_gap_eV": 0.0, "states_at_fermi_level_per_eV_per_atom": 0.54, "unenhanced_sommerfeld_coefficient_mJ_per_K2_per_mol_of_atoms": 1.26, "density_g_per_cm3": 5.78, "volume_Å3_per_atom": 15.68, "magnetic_order": "antiferromagnetic", "kind_of_order_is_decided_in_this_method": true, "net_moment_μB_per_formula_unit": 0.0, "dimensions_of_bonding": 3, "is_polar": false, "nearest_neighbours_Å": {"Co–Co": 2.21, "Co–Zn": 2.47, "Sc–Co": 2.65}, "neighbours": {"Sc": "6 Co at 2.65 to 2.90 Å, 4 Zn at 2.98 to 3.05 Å and 5 Sc at 3.20 to 3.41 Å", "Co": "1 Co at 2.21 Å, 2 Zn at 2.47 and 2.48 Å and 6 Sc at 2.65 to 2.90 Å", "Zn": "4 Co (2 at 2.47 and 2 at 2.48 Å) and 8 Sc at 2.98 to 3.05 Å"}, "shortest_distances_of_other_pairs_Å": {"Zn–Zn": 3.99}, "lowest_mixture_of_other_formulas": [{"formula": "ScCo2", "space_group": "Fd-3m", "share_of_atoms": 0.45, "formation_energy_eV_per_atom": -0.275, "structure_is_from": "the Materials Project"}, {"formula": "Sc2CoZn", "space_group": "P4/mmm", "share_of_atoms": 0.4, "formation_energy_eV_per_atom": -0.376, "structure_is_from": "Alexandria"}, {"formula": "ScZn2", "space_group": "P6/mmm", "share_of_atoms": 0.15, "formation_energy_eV_per_atom": -0.407, "structure_is_by_analogy": true}], "energy_above_that_mixture_meV_per_atom": 108}, "notes_on_the_results": {"notes": ["Another structure of this formula, one from Alexandria in space group Immm, lies 32 meV per atom below the crystal. That structure has a formation energy of −0.260 eV per atom and 15.6 Å³ per atom, and is listed with 5 atoms in its primitive cell. On its own mesh of k-points, that structure's gap is zero in r²SCAN."]}, "run_times": {"relaxation_and_ground_state": ["The learned potential PET-OMat, first guess at the structure, which DFT may not use (10 atoms): 8 s on 4 vCPUs (Intel Xeon).", "r²SCAN single point, 2 runs (10 atoms): 11 s (72 k-points, spin-polarised) and 17 s (200 k-points, light settings) on 4 vCPUs (AMD EPYC).", "r²SCAN single point, 12 runs (spin-polarised): from 8 s (20 atoms, 100 k-points, light settings) to 42 s (20 atoms, 288 k-points) on 16 vCPUs (AMD EPYC), summing to 3.8 min.", "r²SCAN relaxation, 2 runs (spin-polarised, 5 steps): 23 s (10 atoms, 240 k-points) and 31 s (20 atoms, 120 k-points) on 16 vCPUs (AMD EPYC).", "r²SCAN single point, 4 runs (spin-polarised, light settings): from 55 s (20 atoms, 120 k-points) to 2.4 min (10 atoms, 200 k-points) on 16 vCPUs (AMD EPYC), summing to 6.8 min.", "r²SCAN single point with band energies (20 atoms, 288 k-points, bands at 222 k-points, spin-polarised): 1.8 min on 16 vCPUs (AMD EPYC).", "Together these used 3.6 vCPU-hours."]}}